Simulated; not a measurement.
{"material": "amorphous La₂Hf₂O₇", "defect": "interstitial Cl", "method": "These results are calculated by density functional theory, in the hybrid HSE06 unless a key names another functional. The film is modelled by 6 periodic cells, with no surface, which were chosen from 8 for a low energy and a wide gap. First the learned potential PET-MAD-S 1.6 quenched them from the melt at about 80 K/ps, with springs to keep hot anions from pairing. r²SCAN then aged each by keeping whichever of over 100 local disturbances lowered it, and r²SCAN+rVV10 relaxed it to zero stress. Plain r²SCAN then relaxed its atoms once more. Each site is a random hollow of a cell. The film only relaxes about the defect, and isn't melted or annealed with it, so an impurity that was there during growth may be bonded otherwise. The search can move the defect by a bond or more, and to another place at each charge. Our plane-wave PAW DFT code relaxed each charge at fixed volume and spin, first in r²SCAN (500 eV) from distorted starts and from the neighbouring charges' structures, and then in HSE06 (450 eV) from the best of those, at Γ. Spin–orbit coupling and zero-point motion are left out. Charged cells have Kumagai and Oba's correction, and vertical levels that of Gake et al., both in our own code, with the film's dielectric constants from perturbation theory in r²SCAN, at Γ in one to three of its cells.", "known_error": "In our tests, mostly on vacancies, H and main-group guests in oxides and nitrides, a site's thermodynamic level in HSE06 moved by 0.05 eV in VASP at the same structures (root mean square), by 0.2 in a cell four times as large, and by 0.2 with 60% more starts, which moved a mean of six sites by 0.1. Most hardly moved, and a few by 1 eV or more. Those starts moved HSE06's vertical levels by 0.4 eV, and formation energies in both HSE06 and r²SCAN by 0.2, apart from two sites in Si₃N₄. Where we compared them, HSE06's gaps of such cells lay from about 1.5 eV under measured ones (SiO₂ and AlN) to about 1 over (Nb₂O₅), so whether a level near an edge is in a real film's gap isn't settled.", "check_against_measurements": "In HSE06, eleven vertical levels in amorphous oxides were 0.9 eV from measured absorption, photoemission and detrapping energies (root mean square), which misses our bar of 0.6, though an absorption also has the attraction that these leave out. The error in a change was 1.2 eV, against 2.1 for predicting none. HSE06's thermodynamic levels in two silicate glasses failed against redox potentials in melts: under 80% of pairs were in order, and changes were worse than predicting none. A melt compensates each charge and these cells don't, and the errors follow the defect's charge, by about 1 eV for each unit.", "definitions": "A level is the Fermi level at which two relaxed charges are equal in energy, whatever barrier lies between them. A vertical level keeps the atoms of its first charge, and has no attraction between electron and hole. Each method's edges are its own highest filled and lowest empty levels of the same cell with nothing added. They can be tail states, and they and the film's own traps can lie on the miscoordinated atoms that a fast quench leaves. U is the level at which a charge gains an electron less that at which it loses one. It is given only at sites where every carrier is on or beside the defect, so its mean needn't be the difference of the mean levels. A carrier counts as spread if under about half of it lies in a sphere of 15 atoms' volume. So small a cell can't hold a shallow, hydrogen-like state. A state with no unpaired electron is spin-restricted. Each method has its own state of each charge, which is the lowest that it found, except that one with a spread carrier has to be 0.7 eV lower to count, and one with a carrier trapped elsewhere 0.5 eV. Charges that weren't tried can be lower, as the film itself can trap further carriers. A bond is any contact within 0.45 Å of the covalent radii's sum that no third atom bridges at over 80°. Formation energies have the Fermi level at the method's own valence edge, and exchange atoms with Cl₂ molecules. They leave out what the glass itself gained, where undoing the defect shows a gain. An atom's spin or share is that in its Voronoi cell.", "charges_tried": ["+1", "0", "−1"], "site": "5 of 6", "place_angstrom": [10.76, 6.78, 10.52], "the_host_cells_atoms_by_number_of_bonds_in_r2scan": {"Hf": {"5": 2, "6": 14, "7": 4}, "La": {"5": 2, "6": 7, "7": 5, "8": 5, "9": 1}, "O": {"3": 24, "4": 44, "5": 2}}, "structure_before_relaxing_made_from_the_r2scan_host": {"lattice_angstrom": [[11.899, -0.365, -0.231], [-0.368, 11.691, 0.046], [-0.236, 0.042, 11.936]], "positions_angstrom": {"Hf1": [4.36, 4.83, 10.42], "Hf2": [-0.36, 4.42, 7.81], "Hf3": [10.73, 1.44, 4.86], "Hf4": [8.72, 1.17, 11.61], "Hf5": [6.65, 6.74, 0.29], "Hf6": [11.74, 10.72, 6.38], "Hf7": [5.4, 2.03, 7.09], "Hf8": [2.79, 7.73, 11.57], "Hf9": [5.61, 8.45, 5.95], "Hf10": [6.0, 10.25, 0.56], "Hf11": [6.5, 5.55, 7.18], "Hf12": [2.76, 11.02, 0.64], "Hf13": [8.7, 8.66, 7.18], "Hf14": [7.12, 3.21, 9.58], "Hf15": [0.74, 11.74, 2.92], "Hf16": [0.23, 8.79, 0.29], "Hf17": [10.09, 6.16, 1.78], "Hf18": [4.62, 1.49, 10.52], "Hf19": [5.5, 7.94, 9.35], "Hf20": [1.85, 5.92, 2.36], "La21": [-0.14, 8.06, 8.84], "La22": [0.71, 4.79, 11.11], "La23": [3.4, 2.8, 1.83], "La24": [7.31, 3.71, 1.19], "La25": [11.99, 7.3, 4.8], "La26": [2.93, 6.33, 7.58], "La27": [9.12, 5.72, 10.31], "La28": [10.98, 2.93, 1.85], "La29": [7.02, 1.03, 3.57], "La30": [3.44, -0.05, 5.24], "La31": [1.87, 1.81, 8.21], "La32": [3.19, 10.28, 8.99], "La33": [7.8, 8.74, 3.3], "La34": [9.36, 0.71, 7.9], "La35": [5.45, 5.25, 4.05], "La36": [9.36, 4.45, 4.96], "La37": [8.66, 9.44, 10.55], "La38": [0.07, 0.48, 10.92], "La39": [1.88, 3.38, 5.0], "La40": [3.7, 8.69, 3.12], "O41": [1.29, 7.78, 7.06], "O42": [9.64, 0.12, 10.1], "O43": [6.62, 1.69, 10.95], "O44": [0.68, 1.42, 6.04], "O45": [7.0, 8.5, 1.05], "O46": [8.78, 3.09, 10.68], "O47": [7.85, 4.75, 8.45], "O48": [10.32, 2.72, 6.73], "O49": [5.09, 5.92, 8.73], "O50": [0.65, 10.6, 4.66], "O51": [2.71, 0.61, 10.42], "O52": [10.71, 8.88, 6.57], "O53": [8.85, 2.06, 4.51], "O54": [3.42, 2.11, 6.47], "O55": [6.28, 10.62, 2.55], "O56": [11.52, 3.2, 4.21], "O57": [5.49, 9.63, 10.47], "O58": [7.5, 9.18, 5.56], "O59": [4.84, 6.54, 6.11], "O60": [4.14, 9.15, 0.79], "O61": [2.59, 5.08, 9.62], "O62": [9.22, 4.46, 2.61], "O63": [2.23, 7.07, 4.05], "O64": [4.69, 6.82, 11.15], "O65": [7.81, 10.96, 0.09], "O66": [1.83, 11.06, 7.26], "O67": [4.22, 9.64, 5.16], "O68": [-0.05, 6.1, 2.98], "O69": [11.06, 9.44, 10.42], "O70": [7.27, 1.94, 8.03], "O71": [8.5, 1.77, 1.54], "O72": [8.41, 5.88, 0.6], "O73": [2.38, 1.5, 3.67], "O74": [8.27, 10.13, 8.27], "O75": [9.85, 11.44, 5.93], "O76": [7.48, 5.72, 5.44], "O77": [6.91, 7.59, 7.59], "O78": [1.32, 3.99, 1.63], "O79": [6.42, 4.71, 10.98], "O80": [11.2, 5.35, 9.08], "O81": [2.66, 5.85, 12.44], "O82": [10.92, 1.37, 0.15], "O83": [5.02, 3.19, 9.2], "O84": [7.24, 7.44, 10.39], "O85": [5.66, 3.89, 6.37], "O86": [4.77, 9.0, 7.75], "O87": [11.01, 5.53, 6.2], "O88": [10.32, 7.76, 0.46], "O89": [5.79, 7.75, 3.93], "O90": [1.85, 9.72, 11.23], "O91": [11.32, 0.68, 3.07], "O92": [0.34, 10.52, 1.32], "O93": [1.78, 7.91, 1.48], "O94": [3.21, 4.65, 3.4], "O95": [5.77, 2.87, 2.82], "O96": [1.49, 4.3, 7.12], "O97": [9.46, 7.66, 8.78], "O98": [2.02, 0.97, 1.05], "O99": [0.25, 3.07, 9.37], "O100": [-0.05, 0.22, 8.43], "O101": [5.94, 5.64, 1.81], "O102": [0.79, 7.34, 10.96], "O103": [4.95, 0.15, 0.26], "O104": [3.96, 3.14, 11.55], "O105": [9.7, 7.32, 3.42], "O106": [10.92, 4.94, 0.22], "O107": [3.21, 7.97, 9.54], "O108": [2.75, 10.79, 2.68], "O109": [4.66, 0.71, 8.61], "O110": [5.71, 0.85, 5.55], "Cl111": [10.76, 6.78, 10.52]}}, "gap_in_hse06_ev": 5.45, "gap_in_r2scan_ev": 4.37, "levels": [{"charges": "+1/0", "above_valence_edge_in_hse06_ev": 2.26, "below_conduction_edge_in_hse06_ev": 3.19, "above_valence_edge_in_r2scan_ev": 1.06, "notes_on_hse06": ["Here a carrier lies mainly on the film's atoms beyond the defect's first neighbours at charge 0, in a trap that the film has anyway or that the defect made."]}, {"charges": "0/−1", "above_valence_edge_in_hse06_ev": 1.25, "below_conduction_edge_in_hse06_ev": 4.2, "above_valence_edge_in_r2scan_ev": 0.6, "notes_on_hse06": ["Here a carrier lies mainly on the film's atoms beyond the defect's first neighbours at charge 0, in a trap that the film has anyway or that the defect made."]}, {"charges": "+1/−1", "above_valence_edge_in_hse06_ev": 1.75, "below_conduction_edge_in_hse06_ev": 3.7, "above_valence_edge_in_r2scan_ev": 0.83}], "states_in_hse06": [{"charge": "+1", "unpaired_electrons": 0, "carriers": "on or beside the defect", "lowest_of_the_charges_tried_at_fermi_levels": "below 1.75 eV", "formation_energy_in_hse06_ev": -0.29, "formation_energy_in_r2scan_ev": 0.38, "correction_included_in_hse06_ev": 0.21, "bonds_of_the_added_Cl": "Hf at 2.57, La at 2.67, La at 2.80, La at 2.89 Å", "new_bonds_between_anions": ["O46–O106 at 1.44 Å"], "other_minima": [{"uncorrected_energy_over_this_in_hse06_ev": 1.36, "unpaired_electrons": 2, "carriers": "some trapped elsewhere in the film"}], "unpaired_electrons_tried_in_either_method": [0, 2], "starts": {"HSE06": 2, "r²SCAN": 26}, "largest_force_ev_per_angstrom": 0.057, "relaxed_positions_of_atoms_that_moved_over_0.15_angstrom": {"Hf17": [9.93, 6.35, 2.02], "La22": [1.01, 4.68, 10.96], "La27": [8.9, 5.86, 10.04], "La28": [10.93, 2.78, 1.96], "La33": [7.72, 8.94, 3.32], "O42": [9.72, -0.08, 10.18], "O46": [9.13, 2.4, 9.87], "O68": [-0.14, 6.26, 2.95], "O76": [7.4, 5.59, 5.35], "O88": [10.35, 7.89, 0.71], "O105": [9.54, 7.41, 3.61], "O106": [9.0, 3.34, -1.08], "Cl111": [10.69, 5.02, 12.03]}}, {"charge": "0", "unpaired_electrons": 1, "carriers": "some trapped elsewhere in the film", "formation_energy_in_hse06_ev": 1.97, "formation_energy_in_r2scan_ev": 1.44, "bonds_of_the_added_Cl": "Hf at 2.61, La at 2.90, La at 2.92, La at 3.03 Å", "atoms_with_most_spin": [{"atom": "O76", "spin": 0.65, "from_the_added_atom_angstrom": 5.4, "bonds": "Hf at 2.12, La at 2.46, La at 2.55 Å"}, {"atom": "O85", "spin": 0.31, "from_the_added_atom_angstrom": 6.2, "bonds": "Hf at 2.07, Hf at 2.15, La at 2.50 Å"}], "unpaired_electrons_tried_in_either_method": [1], "starts": {"HSE06": 2, "r²SCAN": 24}, "largest_force_ev_per_angstrom": 0.023, "relaxed_positions_of_atoms_that_moved_over_0.15_angstrom": {"Hf1": [4.19, 4.97, 10.63], "Hf2": [-0.48, 3.84, 7.99], "Hf3": [10.72, 1.18, 5.0], "Hf4": [8.67, 1.33, 11.45], "Hf6": [12.11, 10.35, 6.48], "Hf10": [6.01, 10.37, 0.43], "Hf11": [6.96, 5.81, 7.09], "Hf12": [2.8, 11.05, 0.48], "Hf13": [8.61, 8.79, 6.84], "Hf14": [6.97, 3.51, 9.63], "Hf15": [0.71, 11.44, 2.93], "Hf17": [10.28, 6.03, 1.78], "Hf20": [2.03, 5.8, 2.22], "La21": [0.84, 6.94, 8.46], "La22": [0.81, 4.41, 11.2], "La23": [3.46, 2.55, 1.91], "La24": [7.39, 3.78, 1.29], "La25": [13.49, 7.6, 4.76], "La26": [3.62, 5.01, 7.35], "La27": [9.42, 5.68, 10.49], "La28": [10.98, 2.7, 1.89], "La29": [7.12, 0.93, 3.46], "La30": [3.68, -0.12, 4.94], "La31": [2.06, 1.63, 8.1], "La32": [2.91, 10.29, 8.88], "La34": [8.63, 0.49, 7.54], "La35": [5.27, 5.34, 3.93], "La36": [9.74, 5.19, 4.92], "La37": [8.47, 9.6, 10.49], "La38": [0.0, 0.56, 10.74], "La39": [1.67, 3.26, 4.92], "La40": [4.19, 8.72, 2.72], "O41": [2.12, 6.45, 6.51], "O42": [9.4, 0.36, 9.81], "O43": [6.57, 1.82, 10.9], "O44": [0.57, 1.1, 6.11], "O46": [8.58, 3.36, 10.85], "O47": [7.97, 4.92, 8.59], "O48": [10.26, 2.09, 6.94], "O50": [0.96, 10.41, 4.71], "O51": [2.82, 0.51, 10.53], "O52": [12.76, 8.49, 6.87], "O53": [8.8, 0.75, 4.98], "O54": [3.54, 2.52, 6.37], "O55": [6.09, 10.59, 2.55], "O56": [11.19, 2.98, 4.37], "O57": [5.73, 9.71, 10.44], "O58": [7.26, 9.45, 5.52], "O59": [5.16, 6.5, 6.1], "O60": [4.11, 9.34, 0.46], "O61": [2.54, 5.18, 9.48], "O62": [9.42, 4.37, 2.65], "O63": [3.18, 6.81, 3.56], "O64": [4.68, 6.98, 11.18], "O65": [7.83, 11.12, 0.11], "O66": [2.31, 11.28, 6.91], "O67": [3.82, 9.24, 5.02], "O68": [0.26, 6.18, 3.12], "O69": [10.71, 9.83, 11.03], "O70": [7.15, 2.09, 8.15], "O74": [8.08, 10.01, 8.27], "O75": [10.09, 10.07, 6.21], "O76": [7.35, 4.76, 5.29], "O77": [6.79, 7.8, 7.64], "O78": [1.4, 3.83, 1.65], "O79": [6.2, 4.76, 11.16], "O80": [11.25, 4.8, 9.3], "O81": [2.76, 5.69, 12.21], "O82": [10.85, 1.54, -0.05], "O83": [4.86, 3.34, 9.27], "O85": [5.82, 4.03, 6.67], "O86": [4.7, 9.2, 7.72], "O87": [11.18, 5.13, 6.65], "O88": [10.43, 7.36, 0.25], "O89": [5.98, 7.77, 3.95], "O90": [1.62, 9.73, 11.27], "O91": [11.35, 0.48, 3.17], "O92": [0.09, 9.86, 1.96], "O93": [1.95, 7.77, 1.4], "O94": [3.17, 4.32, 3.43], "O96": [1.33, 3.7, 7.21], "O97": [8.58, 6.83, 6.2], "O98": [1.69, 0.63, 1.02], "O99": [0.43, 2.66, 9.53], "O100": [0.72, -0.3, 8.57], "O103": [5.0, 0.3, 0.31], "O104": [3.69, 3.14, 11.55], "O105": [9.51, 7.1, 3.34], "O106": [11.08, 4.71, 0.36], "O108": [2.85, 10.77, 2.56], "O109": [4.54, 0.87, 8.57], "Cl111": [10.19, 7.86, 8.7]}}, {"charge": "−1", "unpaired_electrons": 0, "lowest_of_the_charges_tried_at_fermi_levels": "above 1.75 eV", "formation_energy_in_hse06_ev": 3.21, "formation_energy_in_r2scan_ev": 2.04, "correction_included_in_hse06_ev": 0.02, "bonds_of_the_added_Cl": "Hf at 2.62, La at 2.92, La at 2.92, La at 3.02 Å", "unpaired_electrons_tried_in_either_method": [0], "starts": {"HSE06": 1, "r²SCAN": 16}, "largest_force_ev_per_angstrom": 0.024, "relaxed_positions_of_atoms_that_moved_over_0.15_angstrom": {"Hf1": [4.17, 5.03, 10.7], "Hf2": [-0.46, 3.87, 7.98], "Hf3": [10.75, 1.18, 5.02], "Hf4": [8.67, 1.42, 11.36], "Hf5": [6.77, 6.8, 0.21], "Hf6": [12.13, 10.36, 6.53], "Hf10": [6.02, 10.4, 0.44], "Hf11": [7.09, 5.74, 6.91], "Hf13": [8.63, 8.79, 6.88], "Hf14": [6.9, 3.63, 9.48], "Hf15": [0.73, 11.44, 2.98], "Hf17": [10.28, 6.03, 1.74], "Hf18": [4.6, 1.67, 10.6], "Hf20": [2.04, 5.82, 2.25], "La21": [0.88, 6.96, 8.5], "La22": [0.81, 4.39, 11.22], "La23": [3.46, 2.56, 1.97], "La25": [13.5, 7.59, 4.81], "La26": [3.68, 4.99, 7.43], "La27": [9.43, 5.68, 10.43], "La28": [10.98, 2.69, 1.89], "La29": [7.15, 0.97, 3.46], "La30": [3.71, -0.12, 4.98], "La31": [2.09, 1.65, 8.14], "La32": [3.01, 10.33, 8.94], "La34": [8.68, 0.46, 7.55], "La35": [5.4, 5.3, 3.9], "La36": [9.75, 5.22, 4.85], "La37": [8.49, 9.64, 10.54], "La38": [0.02, 0.59, 10.76], "La39": [1.69, 3.3, 4.96], "La40": [4.18, 8.72, 2.75], "O41": [2.19, 6.49, 6.57], "O42": [9.45, 0.35, 9.8], "O43": [6.55, 1.99, 10.99], "O44": [0.6, 1.11, 6.14], "O46": [8.57, 3.4, 10.68], "O47": [8.04, 5.0, 8.55], "O48": [10.28, 2.09, 6.94], "O49": [5.09, 6.0, 8.95], "O50": [0.98, 10.42, 4.76], "O51": [2.83, 0.56, 10.59], "O52": [12.71, 8.48, 6.86], "O53": [8.82, 0.77, 4.97], "O54": [3.61, 2.55, 6.41], "O56": [11.22, 2.96, 4.37], "O57": [5.66, 9.73, 10.45], "O58": [7.27, 9.44, 5.55], "O59": [5.23, 6.4, 6.09], "O60": [4.11, 9.38, 0.51], "O62": [9.45, 4.37, 2.59], "O63": [3.18, 6.82, 3.58], "O64": [4.68, 7.05, 11.26], "O65": [7.78, 11.21, 0.04], "O66": [2.35, 11.27, 6.97], "O67": [3.85, 9.23, 5.05], "O68": [0.25, 6.2, 3.11], "O69": [10.71, 9.89, 11.11], "O70": [7.15, 1.95, 8.3], "O74": [8.04, 9.99, 8.33], "O75": [10.09, 10.16, 6.29], "O76": [7.46, 4.89, 5.12], "O77": [6.82, 7.72, 7.6], "O78": [1.41, 3.84, 1.69], "O79": [6.22, 4.83, 11.11], "O80": [11.3, 4.82, 9.29], "O81": [2.74, 5.73, 12.24], "O82": [10.86, 1.64, -0.12], "O83": [4.75, 3.36, 9.36], "O85": [5.95, 3.98, 7.16], "O86": [4.73, 9.17, 7.72], "O87": [11.23, 5.12, 6.63], "O88": [10.43, 7.39, 0.23], "O89": [6.0, 7.78, 3.95], "O90": [1.62, 9.78, 11.32], "O91": [11.35, 0.47, 3.19], "O92": [0.1, 9.85, 2.02], "O93": [1.96, 7.81, 1.44], "O94": [3.2, 4.33, 3.46], "O96": [1.37, 3.71, 7.23], "O97": [8.76, 6.9, 6.22], "O98": [1.68, 0.65, 1.08], "O99": [0.46, 2.67, 9.54], "O100": [0.76, -0.29, 8.61], "O103": [5.02, 0.33, 0.37], "O104": [3.71, 3.18, 11.66], "O105": [9.51, 7.14, 3.26], "O106": [11.09, 4.72, 0.33], "O107": [3.15, 8.14, 9.54], "O109": [4.56, 0.88, 8.64], "O110": [5.86, 0.89, 5.61], "Cl111": [10.24, 7.94, 8.76]}}]}